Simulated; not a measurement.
{"formula": "Mg2GeSe4", "space_group": "Pnma", "property": "point defect", "of": {"defect": "interstitial Ge"}, "method": {"name": "r²SCAN supercell at one k-point, searched from several starting structures in PBEsol, corrected for its size, and set against HSE06's band edges", "program": "VASP 6.6.1, with our DFT code for the band edges and the permittivity, and pydefect 0.10.1 for the correction", "known_error": "This sort of defect wasn't checked systematically, but donors' levels deeper than 0.1 eV were 0.4 eV from measured ones on average, and anion vacancies' 0.6 eV; formation energies were 0.5 eV off for Schottky and Frenkel pairs, nearly all in halides, and a like calculation of neutral oxygen vacancies was 0.8 eV off."}, "notes": ["Charges from +4 to −4 were calculated, in a supercell of 56 atoms whose images lie 10.1 Å apart. There, at one mean-value k-point, away from Γ, VASP relaxed 33 defect structures with PBEsol, and then, with r²SCAN, the best at each charge that the defect held. A relaxation stops, often at its first step in the second functional, once it is predicted to gain under 4 meV more in the first or 8 meV in the second, and that gain is counted. One that runs out of steps may have up to 50 meV left. The size correction (after Kumagai and Oba) uses a static permittivity of 9.8 to 11.5 by axis.", "The remaining notes are on the crystal's structure and ground state.", "The gap in r²SCAN is typically 20 to 30% too narrow, by our tests."], "caution": "Some of these results are doubtful; see the notes after them.", "structure": {"cell": {"a": 13.503, "b": 7.856, "c": 6.341}, "sites": [["Mg", "4a", 0, 0, 0], ["Mg", "4c", 0.2312, 0.25, 0.4968], ["Ge", "4c", 0.4116, 0.25, 0.9108], ["Se", "4c", 0.0709, 0.25, 0.748], ["Se", "4c", 0.4073, 0.25, 0.2787], ["Se", "8d", 0.168, 0.5157, 0.2458]], "relaxed_in": "r²SCAN", "starting_structure": "a calculated one from the Materials Project"}, "values": {"host_band_gap_eV": 2.43, "stable_charges": [4, 2, 0, -1], "further_charges_may_be_stable": true, "transition_levels": [{"charges": "+4/+2", "above_valence_band_eV": 0.22, "below_conduction_band_eV": 2.21}, {"charges": "+2/0", "above_valence_band_eV": 1.55, "below_conduction_band_eV": 0.88}, {"charges": "0/-1", "above_valence_band_eV": 1.85, "below_conduction_band_eV": 0.57}], "formation_energy_with_fermi_level_at_valence_band_top_eV": {"+4": -0.85, "+3": -0.4, "+2": -0.4, "+1": 1.14, "0": 2.69, "-1": 4.55, "-2": 7.43, "-3": 9.5, "-4": 12.22}, "formation_energy_with_fermi_level_in_mid_gap_eV": 2.02, "growth_for_these_energies": {"favours_the_defect": "most", "chemical_potentials_from_elements_at_0_K_eV": {"Ge": 0.0}, "in_equilibrium_with": ["elemental Ge"]}, "opposite_growth": {"chemical_potentials_from_elements_at_0_K_eV": {"Ge": -0.99}, "in_equilibrium_with": ["solid MgSe₂ from the Materials Project"], "adds_to_formation_energy_eV": 0.99}, "unpaired_electrons": {"+4": 0, "+2": 0, "0": 0, "-1": 1}, "capture_of_a_carrier": {"charge_before": 0, "captures": "hole", "zero_phonon_line_eV": 1.55, "relaxation_energy_eV": 0.91, "mean_phonon_energy_meV": null, "huang_rhys_factor": null, "classical_barrier_to_nonradiative_capture_eV": null, "emission_peak_if_radiative_eV": 0.63, "emission_width_at_300_K_eV": 0.52}}, "ground_state": {"method": "r²SCAN", "program": "our DFT code", "energy_above_hull_meV_per_atom": 0, "magnetic_order": "none"}, "notes_on_the_results": {"notes": ["Aligned by the mean electrostatic potential, HSE06's valence-band top lies 0.34 eV below r²SCAN's, and its conduction-band bottom 0.22 eV above r²SCAN's, whose gap is 1.87 eV with the supercell's settings. Unless it is said below, a deep level stays put while those edges move, so its depth changes by that edge's shift.", "The level (+4/+2) takes more than one electron at once (negative U), and there the charge +3 lies 0.23 eV higher. The level (+2/0) takes more than one electron at once, but there the charge +1 lies 0.00 eV higher, so near that a negative U isn't shown.", "At a charge of +2, it has 5 Se at 2.56 to 2.81 Å and 1 Ge at 2.92 Å. At a charge of +4, it has 4 Se at 2.35 to 2.42 Å, and one Mg atom has moved 2.0 Å away from it. At a charge of 0, it has 1 Ge at 2.38 Å, 2 Se at 2.43 to 2.74 Å and 1 Mg at 2.98 Å, and one Se atom has moved 0.9 Å away from it. At a charge of −1, with one unpaired electron and 58% of the atoms' spin on two Ge and two Se, it has 1 Ge at 2.40 Å, 3 Se at 2.42 to 2.77 Å and 1 Mg at 2.98 Å, and one Se atom has moved 0.8 Å away from it.", "At a charge of −4 it or the atoms near it can rearrange, but the best such structure that was found misses being stable by 0.39 eV where it comes nearest: it has 2 Ge at 2.40 to 2.73 Å, 2 Se at 2.50 Å and 1 Mg at 3.01 Å, and one Ge atom has moved 1.2 Å off its site.", "At a charge of 0 the defect can capture a hole from the valence-band top, which frees 1.55 eV. The atoms then rearrange, by 42.5 amu^½ Å in mass-weighted distance, and give 0.91 eV to phonons, so the emission peaks at 0.63 eV. Of that relaxation, 0.11 eV is the correction for the cell's size, mostly for the ions' polarisation beyond it. The motion and its forces are only those within the cell. An atom moves by 1.5 Å or more, so that distance is too long if a like site lies nearer. By the forces that set off that motion, the phonons' mean energy is 14 meV, and so the Huang–Rhys factor is 64. That makes the band 0.27 eV wide at half its height in the cold, and 0.52 eV at 300 K. The two states' parabolas cross 0.11 eV up, which is the classical barrier to capture without light. Any error in HSE06's gap passes into these energies. This capture is at the level (+1/0), 1.55 eV above the valence-band top and 0.88 eV below the conduction-band bottom. That isn't among the levels above, since the state at a charge of +1 misses being stable by 0.00 eV where it comes nearest. In that state, with one unpaired electron and 59% of the atoms' spin on two Ge and one Se, it has 5 Se at 2.47 to 2.82 Å and 1 Ge at 2.92 Å. One pair of parabolas doesn't describe so long a move, so the phonons' energy, the Huang–Rhys factor and the barrier can't be trusted. In our tests in GaN, this method's emission peaks were 0.15 to 0.9 eV too low.", "That near the valence-band top, and at so high a charge, (+4/+2) may not lie in the gap at all, given the error of the correction for the cell's size.", "With the Fermi level less than 0.21 eV above the valence-band top its energy is below zero, so it would form until it had pushed the Fermi level back.", "The size correction reaches 2.7 eV, so the energy at a charge of +4 and +3 is less sure. The level (+4/+2) lies inside r²SCAN's own valence band, and would leave the gap if it moved with that edge to HSE06's. Each charge's spin was chosen at a k-point that splits degenerate levels, and in PBEsol unless another came close there, so a higher one may be the true one. Only its likeliest places were calculated, so a lower one may have been missed. At a charge of +4 it has pushed one Mg so far that it may have taken that atom's site, and left that atom as the interstitial. The two may then cost less apart. Only the nearest neighbours are listed, so longer bonds may be left out. HSE06 often makes so wide a gap too narrow, by a few tenths of an eV or, in the widest, by over 2 eV, so levels may lie further from one edge or both than is given, and one just inside the true gap may be missed. The edges' error also passes into the formation energies of charged states, and of those with a shallow or localised carrier.", "The remaining notes are on the crystal's structure and ground state.", "Learned potentials relaxed some other structures of this formula and put them higher, and DFT didn't calculate them, so one may still be lower."]}, "run_times": {"this_property": ["Our DFT code, r²SCAN single point (28 atoms, 18 k-points): 24 s on 4 vCPUs (AMD EPYC).", "Our DFT code, HSE06 single point with band energies (28 atoms, 18 k-points, bands at 1 k-point): 2.7 min on 32 vCPUs (AMD EPYC).", "Our DFT code, r²SCAN single point with band energies (28 atoms, 32 k-points, bands at 4 k-points): 13 s on 16 vCPUs (AMD EPYC).", "Our DFT code, r²SCAN DFPT Γ-point phonons, permittivity and Born charges with their ground state (28 atoms, 24 k-points, further k-points of its own for the field's response): 5.5 min on 16 vCPUs (AMD EPYC).", "pydefect, finite-size charge corrections, 38 runs: 2 to 3 s each on 4 vCPUs, summing to 96 s.", "Its runs, timed or not, include those on the perfect crystal, and any on an element, but not those behind its hull of competing phases."]}}